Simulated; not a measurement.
{"formula": "Sc6MnSb2", "space_group": "P-62m", "property": "surface energy and work function", "of": {"face": "(1 1 -2 0)", "terminations": ["Sc, with 2 Sc at 0.28 Å beneath it as cut", "2 Sc, with MnSb2 at 0.90 Å beneath it as cut"]}, "method": {"name": "r²SCAN on a slab", "program": "dft", "known_error": "In our r²SCAN tests on four faces of Fe and Ni, work functions were 0.25 to 1.0 eV too low, and Fe's mean surface energy matched measurement; other magnets' are untested."}, "notes": ["The slab was started in the crystal's magnetic order, and no other was tried at the face.", "The surface stress is rough: in our test on one face of a metal, it went from 0.8 to 1.9 N/m with the mesh and the thickness.", "The moments are sizes, for each element's outermost atoms, however deep those lie. Each is within a sphere whose radius is about 0.4 of its atom's shortest bond, so a change in that bond at the face changes the value by that alone.", "The cut breaks 18.5 Sc–Sc (3.35 to 3.44 Å), 14.8 Sc–Sb (2.96 to 3.10 Å) and 1.8 Sc–Mn (3.04 Å) bonds per nm², for the two new faces together.", "The slab's two sides differ, so its energy and stress are their means, and any pair of numbers is in the order of the terminations.", "The slab is bare and stoichiometric. A learned potential (PET-OMat) chose its cut and starting positions, from which r²SCAN relaxed it, with its middle held. A reconstruction may have been missed, and no other thickness was tried.", "The values leave out spin–orbit coupling.", "The remaining notes are on the crystal's structure and ground state.", "r²SCAN can give a metal moments that are too large, or that the real one lacks, and can choose the wrong order."], "structure": {"cell": {"a": 7.59, "c": 4.122}, "sites": [["Sc", "3f", 0.4004, 0, 0], ["Sc", "3g", 0.7629, 0, 0.5], ["Mn", "1a", 0, 0, 0], ["Sb", "2d", "1/3", "2/3", 0.5]], "relaxed_in": "r²SCAN", "starting_structure": "a calculated one, made by putting other elements into a structure from the Materials Project or the Crystallography Open Database and relaxing it with the learned potential PET-OMat", "slab": {"atoms": 27, "thickness_A": 11.4, "surface_cell": {"a": 4.12, "b": 13.15, "gamma": 90.0}}}, "values": {"mean_surface_energy_J_per_m2": 1.12, "work_function_eV": [2.98, 3.31], "mean_tensile_surface_stress_averaged_over_directions_N_per_m": 0.9, "outer_atoms_move_out_from_slab_middle_A": [{"Sc": 0.01}, {"Sc": 0.01}], "moment_within_spheres_of_topmost_atoms_μB": [{"Sc": 0.24, "Mn": 3.27}, {"Sc": 0.41, "Mn": 3.53}], "their_moment_within_spheres_in_the_crystal_μB": [{"Sc": 0.42, "Mn": 3.45}, {"Sc": 0.42, "Mn": 3.45}]}, "ground_state": {"method": "r²SCAN", "program": "dft", "energy_above_hull_meV_per_atom": 0, "magnetic_order": "ferrimagnetic"}, "run_times": {"this_property": ["The learned potential PET-OMat, first guess at the structure, which DFT may not use (9 atoms): 9 s on 4 vCPUs (AMD EPYC).", "The learned potential PET-OMat, screening and relaxations of candidate slabs, 3 runs (at most 96 atoms): from 31 s (1 face) to 3.1 min (10 faces) on 16 vCPUs, summing to 4.7 min.", "r²SCAN relaxation in a fixed cell (18 atoms, 45 k-points, spin-polarised, cell with vacuum, 4 steps): 2.2 min on 4 vCPUs (AMD EPYC).", "r²SCAN relaxation in a fixed cell, 2 runs (27 atoms, spin-polarised, cell with vacuum, 5 steps): 51 s (25 k-points) and 3.5 min (27 k-points) on 16 vCPUs.", "r²SCAN single point, 3 runs (spin-polarised): from 5.4 min (18 atoms, 112 k-points, cell with vacuum) to 6.9 min (9 atoms, 1,260 k-points) on 4 vCPUs (Intel Xeon 6975P-C), summing to 18 min.", "r²SCAN single point, 3 runs (spin-polarised): from 28 s (9 atoms, 1,024 k-points) to 2.5 min (27 atoms, 70 k-points, cell with vacuum) on 16 vCPUs, summing to 4.5 min.", "Together these used 5.0 vCPU-hours.", "These runs were for 3 cuts of its faces together."]}}